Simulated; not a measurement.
{"formula": "Ta2Ru3Ga", "space_group": "Cmmm", "property": "orbital make-up of the electronic states", "method": {"name": "r²SCAN, with Löwdin's projections of the states", "program": "our DFT code", "known_error": "In our tests on 61 crystals, our DFT code and VASP agreed within 0.05 eV on a centre and 1 point on a share nine times in ten, but another choice of orbitals often changes a share by 10 to 60% of itself, and typically moves a centre by 0.1 eV, or by 0.3 for an early metal's d and 0.7 for a metal's p."}, "notes": ["Our DFT code projects the states on free atoms' orbitals, made orthogonal by Löwdin's method, and our own script averages over energy, so counts and shares are approximate.", "A shell's centre is the mean energy of the middle 80% of its filled states, over all its element's atoms, and its marks are the means around their 10% and 90% points. Its count includes its share of the bonds, so a formally empty shell has one too.", "Energies are from the Fermi level, and states are counted down to −12 eV, or −17 for Ta 5d, Ga 4s and Ga 4p. A shell may have gaps between its marks, so its centre is a mean and needn't be a level. Weight in a distant band can pull a mark far out, and the centre too.", "Densities of states are of both spins, and are converged to about 5%, except beside narrow peaks and in dips. Those at the Fermi level are averaged over about 0.1 eV, so beside a steep edge they take in its tail.", "The rest of the states lies in shells that aren't named, such as most elements' outer s, or in no orbital, as between the atoms. Most metals' empty p shells aren't projected on, so their neighbours' counts and shares take in part of that weight.", "These states are calculated without spin–orbit coupling, which would split Ta 5d."], "values": {"filled_shells": {"Ta 5d": {"electrons_per_atom": 3.7, "centre_eV": -4.03, "lower_mark_eV": -6.0, "upper_mark_eV": -1.4}, "Ru 4d": {"electrons_per_atom": 7.3, "centre_eV": -3.63, "lower_mark_eV": -5.7, "upper_mark_eV": -1.7}, "Ga 4s": {"electrons_per_atom": 1.0, "centre_eV": -8.32, "lower_mark_eV": -9.9, "upper_mark_eV": -4.1}, "Ga 4p": {"electrons_per_atom": 2.3, "centre_eV": -4.47, "lower_mark_eV": -7.2, "upper_mark_eV": -1.8}}, "states_at_the_fermi_level_per_eV_per_atom": 0.57, "mean_states_per_eV_per_atom_in_ranges_from_the_fermi_level": {"−1.5 to 0 eV": 0.28, "−0.3 to 0 eV": 0.38, "0 to 0.3 eV": 0.87, "0 to 1.5 eV": 1.2}, "shares_at_the_fermi_level_percent": {"Ru 4d": 56, "Ta 5d": 36, "Ga 4p": 2, "Ga 4s": 2, "the rest": 5}, "states_at_the_fermi_level_per_eV_per_atom_of_its_element": {"Ta 5d": 0.61, "Ru 4d": 0.64, "Ga 4s": 0.064, "Ga 4p": 0.076}}, "structure": {"cell": {"a": 4.327, "b": 13.018, "c": 3.19}, "sites": [["Ta", "4i", 0, 0.3365, 0], ["Ru", "2c", 0.5, 0, 0.5], ["Ru", "4j", 0, 0.1663, 0.5], ["Ga", "2a", 0, 0, 0]], "relaxed_in": "r²SCAN", "starting_structure": "a calculated one from the Alexandria database"}, "ground_state": {"method": "r²SCAN", "program": "our DFT code", "energy_above_hull_meV_per_atom": 98, "magnetic_order": "none"}, "notes_on_the_results": {"notes": ["Within 1.5 eV of the Fermi level the density of states, per eV and atom and averaged over about 0.1 eV, is highest (1.52) at +0.50 eV. Within 1.5 eV of the Fermi level it is lowest (0.13) at −0.45 eV."]}, "run_times": {"this_property": ["Our DFT code, r²SCAN single point with density of states (6 atoms, 891 k-points, 5,376-point k-mesh for the density of states): 19 s on 16 vCPUs (AMD EPYC)."]}}